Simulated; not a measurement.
{"formula": "Li4Tb3ErTe8", "space_group": "R-3m", "property": "effective masses", "method": {"name": "r²SCAN+rVV10 without spin–orbit coupling or phonons, as the bare bands' conductivity masses, averaged over each edge's carriers at 300 K", "program": "Our DFT code and BoltzTraP2 26.3.1", "known_error": "We have no test with 4f electrons in the core, and in our tests against HSE06 with spin–orbit coupling, r²SCAN's mean masses were 8% off for the electrons of 12 semiconductors and 13% off for the holes of nine, which were mostly too light."}, "notes": ["A carrier's mass is the harmonic mean over directions.", "The distance to the next band is the least at one k-point, among the states within 0.1 eV of the edge.", "Spin–orbit coupling on its heavy atoms can change the masses markedly.", "Real 4f levels, which are left out, can lie within the gap, and then take the place of a band edge.", "The calculated cell is nearly 4 copies of a smaller one. That folds the bands, so the next band can be the same one, brought from another wavevector.", "The remaining notes are on the crystal's structure and ground state.", "Tb and Er are calculated as trivalent, with their 4f electrons held in the core, so those moments and levels are left out. Their PAW files are pslibrary's, regenerated with an added f projector that was set by agreement with VASP.", "Without spin–orbit coupling, a narrow gap in r²SCAN+rVV10 of a compound of Sb, Te, Hg or Tl can be too wide as well as too narrow.", "With spin–orbit coupling a gap in r²SCAN+rVV10 is usually too narrow, so it needn't be nearer the real one than the gap without.", "The ground state's values with spin–orbit coupling are our DFT code's without it, plus the changes that VASP finds in r²SCAN, since our DFT code can't add it with our PAW files that hold 4f electrons in the core."], "caution": "The crystal's structure or ground state is in some doubt; see the notes after the results.", "structure": {"cell": {"a": 8.639, "c": 21.05}, "sites": [["Li", "3a", 0, 0, 0], ["Li", "9e", 0.5, 0, 0], ["Tb", "9d", 0.5, 0, 0.5], ["Er", "3b", 0, 0, 0.5], ["Te", "6c", 0, 0, 0.252], ["Te", "18h", 0.1653, 0.8347, 0.5848]], "relaxed_in": "r²SCAN+rVV10", "starting_structure": "a calculated one from the Alexandria database"}, "values": {"electron_mass_mₑ": 0.42, "electron_masses_by_direction_mₑ": {"in the ab plane": 0.38, "along c": 0.51}, "electron_density_of_states_mass_mₑ": 0.89, "effective_density_of_conduction_states_at_300_K_per_cm3": 2.1e+19, "distance_to_the_next_conduction_band_eV": 0.01, "hole_mass_mₑ": 0.57, "hole_masses_by_direction_mₑ": {"in the ab plane": 0.98, "along c": 0.31}, "hole_density_of_states_mass_mₑ": 1.6, "effective_density_of_valence_states_at_300_K_per_cm3": 5.1e+19, "distance_to_the_next_valence_band_eV": 0.0}, "ground_state": {"method": "r²SCAN+rVV10", "program": "our DFT code", "energy_above_hull_meV_per_atom": 0, "magnetic_order_without_4f_moments": "none"}, "notes_on_the_results": {"notes": ["The remaining notes are on the crystal's structure and ground state.", "The ground state's band edges weren't searched for again with spin–orbit coupling, so its gap with that may be too wide."]}, "run_times": {"this_property": ["Our DFT code, r²SCAN+rVV10 single point with band energies, 6 runs (16 atoms, 3×3×3 k-mesh): from 12 s (bands at 19 k-points) to 48 s (bands at 320 k-points) on 16 vCPUs, summing to 2.9 min.", "Our DFT code, r²SCAN+rVV10 single point with band energies (16 atoms, 3×3×3 k-mesh, bands at 1 k-point): 14 s on 4 vCPUs (Intel Xeon).", "BoltzTraP2, band interpolation and Boltzmann transport (16 atoms, 6 bands, 601 irreducible k-points): 11 s on 4 vCPUs (AMD EPYC).", "Together these used 47 vCPU-minutes."]}}